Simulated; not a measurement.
{"formula": "Ba2Cu(OH)6", "space_group": "P2_1/c", "property": "a calculation that gave no result", "of": {"calculation": "magnetocrystalline anisotropy", "settings": {"functional": "r2SCAN", "self-consistent": false}}, "method": {"name": "magnetocrystalline anisotropy, for the crystal as relaxed in r²SCAN+U (U = 3 eV on Cu)", "program": "dft"}, "notes": ["The remaining notes are on the crystal's structure and ground state.", "In our tests on ten oxides and oxychlorides of divalent Cu, the gap in r²SCAN with a U missed measured ones by 0.4 eV on average, and was from 1.0 too narrow to 0.4 too wide.", "r²SCAN+U can choose the wrong magnetic order, or give one to a crystal that really has none."], "caution": "The crystal's structure or ground state is in some doubt; see the notes after the results.", "structure": {"cell": {"a": 6.002, "b": 6.499, "c": 10.051, "beta": 124.12}, "sites": [["Ba", "4e", 0.2847, 0.0689, 0.7482], ["Cu", "2a", 0, 0, 0], ["O", "4e", 0.1411, 0.026, 0.2289], ["O", "4e", 0.1922, 0.7379, 0.0385], ["O", "4e", 0.4455, 0.2469, 0.0591], ["H", "4e", 0.2729, 0.5816, 0.7928], ["H", "4e", 0.2811, 0.7374, 0.9815], ["H", "4e", 0.3415, 0.1503, 0.4774]], "relaxed_in": "r²SCAN+U (U = 3 eV on Cu)", "starting_structure": "a measured one from the Crystallography Open Database"}, "ground_state": {"method": "r²SCAN+U", "program": "dft", "energy_above_hull_meV_per_atom": 0, "magnetic_order": "antiferromagnetic", "kind_of_order_is_decided_in_this_method": false}, "notes_on_the_results": {"notes": ["The anisotropy is not settled, since second variation couldn't be solved, and self-consistent runs alone aren't made for an order of so low a symmetry. The finest k-mesh has 36 points, with a smearing of 0.05 eV.", "The remaining notes are on the crystal's structure and ground state.", "The magnetic order is undecided, since the lowest states are too close to rank with confidence.", "The gap depends on the order: in r²SCAN+U and on the same k-points, another state, with a net moment of 1.0 μB per formula unit, has a gap that is 0.12 eV narrower."]}, "run_times": {"this_calculation": ["r²SCAN single point with force-theorem magnetic anisotropy, stopped by an error (30 atoms, 36 k-points, spin-polarised): 47 s on 16 vCPUs (AMD EPYC).", "r²SCAN single point (30 atoms, 36 k-points, spin-polarised): 21 s on 16 vCPUs (AMD EPYC).", "pymatgen, Ewald sums of magnetic dipoles: 1 s on 4 vCPUs (Intel Xeon).", "Together these used 18 vCPU-minutes."]}}